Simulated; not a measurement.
{"step": "CH2C* → CH2* + C*", "face": "Rh(211)", "about": "Part of a network of reactions for the thermal atomic layer deposition of Rh on itself. The slab was cut from the crystal at rev-vdW-DF2's lattice (a = 3.811 Å), and is 8.4 Å thick, with its lowest 50% of atoms held. It has (111) terraces three atoms wide, between (100) steps. In rev-vdW-DF2's tests of this slab with Cl, CO and an adatom, a finer k-mesh than the energies' moved an energy of adsorption by up to 0.02 eV (1.3%), a wider cell (where the site was the same) by 0.006 eV (0.4%), and more held layers by 0.03 eV (1.7%), where the percentages are of those energies' mean size. The clean slab has no moment in rev-vdW-DF2, but r²SCAN+rVV10 has a magnetic state that is 2 meV an atom lower, which isn't used.", "method": "Plane-wave PAW DFT in our DFT code. rev-vdW-DF2 made the structures and vibrations, from starts that learned potentials proposed, and r²SCAN+rVV10, optB88-vdW and RPBE are single points on those structures. optB88-vdW is close kin to rev-vdW-DF2, so their agreement shows little, and RPBE has no dispersion, so it binds large fragments too weakly. A star marks what is adsorbed. Each fragment is alone in its cell on a clean face, where a film that grows is crowded and rough. Energies are electronic, with no zero-point energy unless they say so. The slab is Rh72, with its lowest 36 atoms held, in a cell of 1.07 nm² by 25 Å, with a dipole correction. Its k-mesh is 2×2 shifted for structures and 3×3 for energies, which are extrapolated from a Gaussian smearing of 0.2 eV. Each energy had a search for lower electronic states. rev-vdW-DF2's also tested for a magnet, and the other methods have spin only where it found one. Wavenumbers are with the slab held still, so by the reduced mass the stretch of a bond to one of its atoms is too low, by up to about half where that atom is much the lighter. Reactants and products are each at their lowest found, and apart, from runs that aren't among those timed here. Atoms count as bonded within 1.22 times the sum of their covalent radii plus 0.1 Å, and hollows of different stacking aren't told apart.", "search": "The learned potential PET-MAD began 18 scans and 40 guesses with the bonds half made, and refined the lowest, which it also tried at 24 other places. Another learned potential climbed from 32 copies of the lowest tops. DFT tried 4 of the lowest paths, and a lower one may exist. Moves between sites and conformers are taken to be faster than the step. One calculator jumped between all these structures, which is the likely cause of any warning on its trajectory's energy.", "known_errors": ["Against 15 barriers of small molecules on Ru, Rh, Ir and NiAl, derived from measurements (three are those of functionals that match molecular beams, one of them RPBE), the mean absolute error was 0.41 eV (46% of the mean size) in rev-vdW-DF2, 0.50 (55%) in r²SCAN+rVV10, 0.35 (39%) in optB88-vdW and 0.16 (18%) in RPBE. On average rev-vdW-DF2 put the 7 from the gas 0.56 eV (77%) too low, the 5 splittings on the surface 0.29 eV (31%) too low and the 3 recombinations 0.28 eV (22%) too high. In rev-vdW-DF2, 29 differences between them of over 0.2 eV (0.87 on average) were 58% off, and 86% had the right sign. So rev-vdW-DF2 missed our pass mark (0.2 eV and 25%, with differences under 50% off and 85% right in sign). RPBE met it. Trends between faces are barely tested. No measured case had a halogen, a precursor or a large ligand, or was on Mo or a silicide.", "A random 162 steps were searched again on PET-MAD alone, about three times as hard and from another seed. In rev-vdW-DF2 its top was over 0.1 eV lower (about 14% of a typical barrier) in 24, and that much higher in 11. Only 10 of the lower ones were converged saddles that lead to the products, and those were at most 0.5 eV lower.", "As a test of the program alone, VASP made r²SCAN+rVV10 single points on the same structures for 1099 steps of smaller fragments without spin. Its barriers differed from our DFT code's by a mean 0.004 eV (0.6% of their mean size), and by at most 0.03."], "outcome": "The top is a saddle that was converged on DFT's forces, with a negative curvature along its mode. DFT relaxations from its two sides gave the structures before and after it. Those could stop at 0.05 eV/Å, so either may be a shelf and no true minimum.", "top_above_the_reactants_eV": {"rev-vdW-DF2": 1.27, "r²SCAN+rVV10": 1.3, "optB88-vdW": 1.37, "RPBE": 1.27, "range": "0.10 eV, 8% of their mean size (0.10 eV without RPBE)"}, "reaction_energy_eV": {"rev-vdW-DF2": 0.02, "r²SCAN+rVV10": -0.04, "optB88-vdW": 0.05, "RPBE": -0.07, "range": "0.12 eV, of values near zero (0.09 eV without RPBE)", "signs": "differ"}, "rates": {"about": "By transition-state theory, at kT/h over the highest in free energy of the top and the two sides, with no tunnelling, diffusion or count of equivalent paths. Where two fragments meet, a constant is per site, and is to be multiplied by both coverages. The adsorbate's atoms vibrate harmonically on a rigid slab, with imaginary modes and those under 50 cm⁻¹ raised to that, which understates the entropy of what is loosely bound.", "°C": [200, 300, 400], "forward": {"rev-vdW-DF2_zero_point_change_to_the_top_eV": -0.07, "rev-vdW-DF2_prefactor_over_the_top_at_300_°C_per_s": "7.8e+12", "log10_rate_constant_per_s": {"rev-vdW-DF2": [0.0, 2.3, 3.9], "r²SCAN+rVV10": [-0.3, 2.1, 3.7], "optB88-vdW": [-1.0, 1.5, 3.2], "RPBE": [0.0, 2.3, 3.9], "range": [1.0, 0.8, 0.7], "range_without_RPBE": [1.0, 0.8, 0.7]}}, "backward": {"rev-vdW-DF2_zero_point_change_to_the_top_eV": -0.02, "rev-vdW-DF2_prefactor_over_the_top_at_300_°C_per_s": "4.4e+12", "log10_rate_constant_per_s": {"rev-vdW-DF2": [-0.5, 1.8, 3.5], "r²SCAN+rVV10": [-1.4, 1.0, 2.8], "optB88-vdW": [-1.1, 1.3, 3.0], "RPBE": [-1.4, 1.0, 2.8], "range": [0.9, 0.8, 0.7], "range_without_RPBE": [0.9, 0.8, 0.7]}}}, "in_rev-vdW-DF2": {"apart": {"CH2C*": "C to 3 Rh; C to 1 Rh", "CH2*": "C to 2 Rh", "C*": "C to 5 Rh"}, "along_the_path": {"before": {"eV_against_the_top_on_the_structures_mesh": -1.08, "parting_C1–C2_Å": 1.42, "bonded": "C to 4 Rh; C to 1 Rh"}, "top": {"eV_against_the_top_on_the_structures_mesh": 0.0, "parting_C1–C2_Å": 1.79, "bonded": "C to 5 Rh; C to 2 Rh"}, "after": {"eV_against_the_top_on_the_structures_mesh": -0.94, "parting_C1–C2_Å": 2.93, "bonded": "C to 5 Rh; C to 2 Rh"}}, "at_the_top": {"bonds_to_the_slab_Å": {"C1–Rh(s)": [1.99, 1.99, 2.02, 2.02, 2.13], "C2–Rh(s)": [2.09, 2.1]}, "own_bonds_Å": {"C1–C2": 1.79, "C2–H3": 1.11, "C2–H4": 1.09}, "bader_charge_e": -0.54, "bader_charges_e": {"C1": -0.42, "C2": -0.28, "H3": 0.09, "H4": 0.08}, "work_function_eV": {"clean": 5.15, "with_it": 4.97}, "d_band_centre_of_the_bonded_atoms_when_clean_eV": -1.84, "largest_move_of_a_slab_atom_Å": 0.23, "wavenumbers_cm-1": "414i 226 228 410 426 526 573 716 753 1271 2864 3071", "structure_Å": "C1 0.00 0.00 -0.42; C2 -0.17 -0.21 1.35; H3 -0.68 -0.83 2.12; H4 0.47 0.58 1.74; Rh(s) -0.71 -0.87 -2.23; Rh(s) -0.35 1.76 -1.35; Rh(s) 1.80 0.01 -1.35; Rh(s) 0.42 -1.85 0.18; Rh(s) -1.89 0.04 0.18"}}, "run_times": ["a search for a fragment's poses with the learned potential PET-MAD (76 atoms): 163 s on 16 vCPUs (Intel Xeon).", "a search for a step's saddles with the learned potential PET-MAD (76 atoms): 2,144 s on 16 vCPUs (Intel Xeon).", "rev-vdW-DF2 search for a saddle and its ends in our DFT code, with the learned potential PET-MAD choosing the steps, 2 runs (76 atoms): 570 to 730 s each on 16 vCPUs (AMD EPYC, Intel Xeon).", "rev-vdW-DF2 relaxation of a slab in our DFT code (72 atoms): 34 s on 16 vCPUs (AMD EPYC).", "rev-vdW-DF2 single point on a slab in our DFT code, with a search for lower electronic states, 3 runs (72 to 76 atoms): 25 to 363 s each on 16 vCPUs (AMD EPYC).", "r²SCAN+rVV10 single point on a slab in our DFT code, with a search for lower electronic states, 2 runs (72 to 76 atoms): 122 to 285 s each on 16 vCPUs (AMD EPYC, Intel Xeon).", "optB88-vdW single point on a slab in our DFT code, with a search for lower electronic states, 2 runs (72 to 76 atoms): 38 to 97 s each on 16 vCPUs (AMD EPYC, Intel Xeon).", "RPBE single point on a slab in our DFT code, with a search for lower electronic states, 2 runs (72 to 76 atoms): 29 to 62 s each on 16 vCPUs (AMD EPYC, Intel Xeon).", "searches for saddles and their ends with a learned potential, and not DFT (76 atoms): 60 s on one shared H100.", "rev-vdW-DF2 force constants of an adsorbate by finite differences in our DFT code (76 atoms): 382 s on 16 vCPUs (AMD EPYC)."]}